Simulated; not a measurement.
{"film": "MoSi2", "face": "tetragonal MoSi₂(110)", "precursor": "MoCl4", "co_reactants": ["SiH3N(CH3)2"], "about": "A calculated cycle of thermal atomic layer deposition (ALD), in growth on one face of the film itself, so it says nothing of nucleation on another material. Its values are calculated, and use a measurement only where they say so. The precursor and the process may never have been tried, and volatility wasn't calculated. * marks an adsorbed species, (g) a gas and (s) a solid. Formulas show which atoms are joined, and no multiple bonds.", "caveat": "In rev-vdW-DF2's tests of this slab with Cl, CO and an adatom, a finer k-mesh than the energies' moved an energy of adsorption by up to 0.005 eV (0.2%), a wider cell (where the site was the same) by 0.007 eV (0.3%), and more held layers by 0.04 eV (2.1%), where the percentages are of those energies' mean size. The film is taken to be this form of the crystal, though it may grow in another, or be amorphous.", "series": ["Thermal ALD on tetragonal MoSi₂(110) with SiH3N(CH3)2, in which the metal's precursor changes", "Thermal ALD on tetragonal MoSi₂(110) from MoCl4, in which the co-reactant changes", "Thermal ALD from MoCl4 and SiH3N(CH3)2, in which the film or its face changes"], "conditions": "MoCl4 at 10 Pa for 2 s, then SiH3N(CH3)2 at 100 Pa for 10 s, each followed by 5 s in vacuum. Single MoCl4 units are in equilibrium with larger molecules, which are taken to land as such units with no barrier.", "method": {"slab": "The slab was cut from the crystal at rev-vdW-DF2's lattice (a = 3.215, c = 7.867 Å), and is 6.8 Å thick, with its lowest 50% of atoms held and Mo and Si outermost. In rev-vdW-DF2 its surface energy is 8% above that of the lowest face that was tried, (112), at chemical potentials midway between those of the film's equilibria with its two neighbouring solids.", "dft": "Plane-wave PAW DFT in our DFT code. Each adsorbed fragment and each step was calculated alone on a slab about 11 to 14 Å wide. Learned potentials proposed poses and paths, and rev-vdW-DF2 gave the structures and the adsorbates' harmonic vibrations. r²SCAN+rVV10, optB88-vdW and RPBE are single points on those. optB88-vdW is close kin to rev-vdW-DF2, so their agreement shows little. RPBE has no dispersion, and can leave a molecule unbound on those structures, which acts as a false barrier to its landing, so its kinetics means little for bulky precursors.", "network": "The steps were listed by rule: the loss of each ligand, the scissions of small fragments, chosen transfers of H and of ligands, and the ways to volatile products. A step outside that list may be faster. A metal complex or silane that any of our cycles doses is taken only in the pose in which it lands, even where a step makes it on the face. Some have a form that is lower by 0.2 to about 2 eV, so such a step can be far too slow. A larger ligand breaks down only by the one or two routes that a rough search with the learned potential PET-MAD found easiest, and takes H in one order. That choice matters: for one Ru precursor, adding other cycles' carbon fragments cut the growth 7 to 600 times, and the precursor's own deposition thousands of times.", "rates": "Harmonic transition-state theory, on the adsorbates' own modes less a saddle's lowest, with those under 50 cm⁻¹ raised to that, and ideal gases with their full entropy. There's no tunnelling, and equivalent paths count once. Diffusion and a molecule's landing in its adsorbed state are assumed to have no barrier. An atom joins or leaves a solid, with no barrier, as a bare adatom. On a flat face a lone one usually lies well above the solid, so the last ligand may leave more easily at a real step or island. A metal atom can also do so with one of the face's O, as at a kink, and in a further run with one halogen. Either can give etching, which may or may not be real. Where DFT's layers of a compound film's own elements, or of Al or Zn, gather into islands, atoms also pass straight between those and the solids, which can speed etching as well as growth, though a step's values are a lone adatom's. Other atoms first have to leave theirs.", "simulation": "Our own mean-field rate equations, with 15 sites a nm² and nothing fitted to measurements, ran from the clean face for up to 100 cycles. Residues can go on building up for thousands, so even a growth that isn't marked as still changing may later fall, or stop. By-products never return, one with a metal, Si or B but no C or H leaves no faster than its vapour pressure in that functional allows (where it isn't also a reactant, and the calculated solids and 100 Pa of O2 can make it up; RPBE's is often many powers of ten above the others', and can give false etching), and the face keeps its structure. In a cycle, residues stay on top and block the face, and a solid that their chemical potentials favour is only noted. The precursor was also run by itself, on the steps that all its cycles on this face share, and once more with its metal's carbides, nitrides, oxides and phosphides free to grow and one atomic layer of the film within reach. Any carbon of its own can also become graphite, with no barrier, in a third such run, and in no other. In those three its own O, and its N except on a nitride, are crowded as its other fragments are. No other solid has a surface of its own, so the model can miss the growth of an oxide that ends a real window. The cycles ended sooner only where they repeated exactly, or were very slow to integrate. Any others are marked as still changing if their deposit varied by over 5% plus 0.005 atoms a nm² in the last 30, unless they swing. A swing's mean can depend on the time steps. The metal and each calculated compound of the film's two elements can grow, with no barrier to nucleation or to mixing, though a bare metal atom reaches a compound only through its pure solid, and one atomic layer of the earlier film can react in each cycle, or in the whole of a reactant's run by itself. Many windows rest on that depth. Si or B that nothing takes up stays adsorbed, so its dose limits itself by assumption. Bare foreign adatoms that are under 1e-20 a site name no solid, unless the face also holds islands of them, or bare carbon chains.", "crowding": "A fragment's binding weakens as in DFT's layers of it, or of one with the same two or more atoms other than H, and steeply beyond the densest, which a small cell can make too sharp for a large ligand. Any other, and NH3, is raised by the layer's spreading pressure times its van der Waals footprint, and if it's volatile by at most its binding. Any attraction in DFT's layers is left out, unless single atoms gather into islands. A gas with a calculated vapour pressure counts as volatile above 1e-4 Pa, a sharp switch that can itself start or stop the growth. Only this cycle's own layers lend their curves, so another cycle on this face may crowd the same fragment differently. A molecule that may lie on top of the layer takes almost no room, so one that evaporates slowly can pile up past a layer. A metal complex's saddle is raised as its reactants are, and any other by the mean of its two sides. There are no hydrogen bonds between unlike species, so NH3 and H2O are hindered too much. In 5678 of our rev-vdW-DF2 calculations of a fragment or a saddle in a layer of another, made after this rule was chosen, the mean rise was 0.52 eV, and 0.80 eV by this rule, whose mean error was 0.50 eV (77% of the rises' mean size). 40% of those layers were of O, CO, Cl or F, and 75% on pure metals. A full layer can jam, since a step's products need their whole size in it, which can give a false lack of growth. Growth can be very sensitive to those sizes: making one residue 7% smaller cut one cycle's a hundredfold, and giving fragments that differ only in H their own sizes, in place of one, moved some onsets by over 200 K, in several functionals alike. The model also assumes that H crowds only H, that bare metal atoms crowd only each other, that a co-reactant's own O, N, halogen, Si, B, Al or Zn species crowd only each other (but for O beside a halide or oxide precursor), and that all the rest crowd each other. In DFT's layers those groups do crowd each other. The assumption stands in for a real layer's defects and for reactions on top of it, so the groups' amounts can add up to more than a real face holds. One further run has a single group. Where a layer was calculated in two cells, and its lone fragment binds more strongly in the wider one than in the narrower, that gain is left out, as is any smaller repulsion."}, "checks_against_measurements": ["This model missed our pass mark against published processes (70% of each outcome right, and temperatures within 50 K, better than guessing their median and 75% in order). So did an earlier version, whose cases guided its changes. It ran at its own doses, on flat faces, and is fitted to no case, but wasn't built blind to any. Growth counted, self-limited or not, at any temperature that the paper tried, unless one foreign solid stayed favoured. The figures are rev-vdW-DF2's. Its new cases are too few for a pass. Of 6 processes that grew the metal, it grew it in 3, but all of those are just old cases with one more dose. In 6 that grew an oxide or a nitride, it grew no metal, but nothing else either. For 7 precursors, its temperatures of decomposition were a mean 219 K from the published ones (42% of the absolute temperature; +162 K with its sign), or 120 K (23%; +40 K) if their carbon can become graphite, against 85 K for guessing their median. Many of the published ones are only upper bounds, and one is disputed. On the old cases, which are no test of the changes, it grew the metal in 19 of the 24 that did (RPBE in 4, and rev-vdW-DF2 in 2 if every adsorbate crowds every other), and wrongly in 3 of the 11 that didn't. It was off by 78 K (16%; +58 K) in 18 lowest reported temperatures of growth, against 47 K for guessing, and by 267 K (50%; +255 K) in 8 of decomposition, or 126 K (24%; +37 K) with graphite, against 86 K. Temperatures outside 50 to 650 °C count as those ends, and without graphite 9 of the 15 precursors didn't decompose below 650 °C. Most of the processes that grew the metal burn the ligands of Ru, Rh or Ir, and none confirms the model's growth from a chloride, or of a silicide or an aluminide.", "The model also missed our pass mark on published processes for Co, Cu, Ni, Pt, W and four nitrides, with no silicide or aluminide among them. They were listed beforehand, but the model was then changed after runs on closely related cycles, and a few weren't calculated. In rev-vdW-DF2 it grew the metal in 13 of 15 that did (7 if every adsorbate crowds every other, and 4 in RPBE), though two of those were only a Cu precursor's own decomposition. The count stayed at 13 until more of nitrogen's steps were added, which made it 14, but that came after these results had been seen, so the gain is no test. It grew the metal in just 2 of 12 more that had been set aside as poorer tests. It grew a conducting nitride in 2 of 10 that did, and only from 450 °C. Of 28 that gave an oxide, another nitride or nothing, it wrongly grew the conductor in 11 (4 with that crowding), and nothing in 14. With O₂ or O₃ as the only co-reactant, all 12 processes of Co, Cu, Ni and W really gave oxides, but it gave the metal in 7. It was off by a mean 122 K (23% of the absolute temperature; +89 K with its sign) in 11 lowest reported temperatures of growth, most of all on the nitrides, against 79 K for guessing their median. In 11 temperatures of decomposition, many only bounds and none on Cu or Ni, it was off by 264 K (51%; +264 K), or 135 K (26%; +84 K) with graphite, against 66 K. Those figures count as 650 °C the 2 that didn't grow below that, and the 7 that didn't decompose (1 with graphite).", "Against the tabulated enthalpies of 26 whole reactions of 12 precursors (halides, carbonyls and RuO₄), for each molecule of precursor, the mean absolute error was 1.57 eV (47% of the mean size) in rev-vdW-DF2, 1.59 (47%) in r²SCAN+rVV10, 1.94 (57%) in optB88-vdW and 1.76 (52%) in RPBE. Every one was too far uphill in every method, so the methods' spread doesn't show this error. VASP repeated three of them in all but RPBE, and was a further 0.05 to 0.36 eV uphill (2% to 13% of the error). In rev-vdW-DF2, 93 differences between them of over 0.3 eV (5.1 on average) were 15% off, and 95% had the right sign. So rev-vdW-DF2 missed our pass mark (0.5 eV and 15%). For 3 that burn two precursors' ligands, the mean absolute error was 5.53 eV (8.9% of the mean size) in rev-vdW-DF2, 4.46 (7.1%) in r²SCAN+rVV10, 5.67 (9.1%) in optB88-vdW and 4.88 (7.8%) in RPBE. So rev-vdW-DF2 missed our pass mark (the same).", "Against 15 barriers of small molecules on Ru, Rh, Ir and NiAl, derived from measurements (three are those of functionals that match molecular beams, one of them RPBE), the mean absolute error was 0.41 eV (46% of the mean size) in rev-vdW-DF2, 0.50 (55%) in r²SCAN+rVV10, 0.35 (39%) in optB88-vdW and 0.16 (18%) in RPBE. On average rev-vdW-DF2 put the 7 from the gas 0.56 eV (77%) too low, the 5 splittings on the surface 0.29 eV (31%) too low and the 3 recombinations 0.28 eV (22%) too high. In rev-vdW-DF2, 29 differences between them of over 0.2 eV (0.87 on average) were 58% off, and 86% had the right sign. So rev-vdW-DF2 missed our pass mark (0.2 eV and 25%, with differences under 50% off and 85% right in sign). RPBE met it. Trends between faces are barely tested. No measured case had a halogen, a precursor or a large ligand, or was on Mo or a silicide.", "Against 9 binding energies of H, O and small molecules on Ru, Rh and Ir, derived from measurements, the mean absolute error was 0.33 eV (29% of the mean size) in rev-vdW-DF2, 0.49 (43%) in r²SCAN+rVV10, 0.33 (29%) in optB88-vdW and 0.29 (25%) in RPBE. In rev-vdW-DF2, all of them were too strong. RPBE's error is mostly that of NH₃ and two alkanes, which it binds too weakly or not at all. In rev-vdW-DF2, 7 differences between them of over 0.2 eV (0.61 on average) were 25% off, and 100% had the right sign. So rev-vdW-DF2 missed our pass mark (0.2 eV and 25%, with differences under 50% off and 85% right in sign). Trends between faces are barely tested. No measured case had a halogen, a precursor or a large ligand, or was on Mo or a compound."], "this_network": {"fragments": 71, "steps": {"with a saddle": 106, "with no saddle on their lowest proposed path": 4, "with an estimated top": 4, "dropped, since a fragment of theirs falls apart by itself": 1}, "layers": 17}, "how_steps_are_given": "Each functional's list is the reaction energy and the barrier (electronic, in eV), and log10 of the rate constant per second at 200, 300 and 400 °C. All are for the bare face, and count from reactants that lie apart, so crowding changes them. A rate is the constant times each reactant's coverage, and a landing's is for one site at its dose's pressure. The bonds and the prefactor are rev-vdW-DF2's, and the prefactor goes with the electronic barrier at 300 °C. The lists of fastest steps rank only scissions, chosen transfers and desorption, and not additions or most other reverse steps, which may be faster.", "cycle": {"simulation": "rev-vdW-DF2's at 175 °C", "outcome": "self-limited growth", "its mean cycle's balance for each Mo atom, to two figures, without traces but with side reactions, which an endless supply of gas can make huge": "MoCl4(g) + 3.4 SiH3N(CH3)2(g) → MoSi2(s) + 1.1 SiCl3N(CH3)2(g) + 0.1 SiHCl3(g) + 2.2 CH3NCH2(g) + 0.074 SiCl2(g) + 6.1 H2(g)", "route": "One closed route along that cycle's net flows, for one unit of MoSi2. Others run beside it, so its net reaction needn't be the balance.", "net": {"reaction": "MoCl4(g) + 10/3 SiH3N(CH3)2(g) → MoSi2(s) + 4/3 SiCl3N(CH3)2(g) + 2 CH3NCH2(g) + 6 H2(g)", "electronic energy, and free energy at 200, 300 and 400 °C with each gas at 1 bar, in eV": {"rev-vdW-DF2": [-1.99, -4.94, -5.45, -5.97], "r²SCAN+rVV10": [-1.55, -4.5, -5.01, -5.54], "optB88-vdW": [-1.36, -4.31, -4.82, -5.34], "RPBE": [-1.42, -4.37, -4.88, -5.41]}, "agreement": "The functionals agree on the sign at 300 °C, where they differ by up to 0.63 eV, or 12% of its mean size.", "by_other_methods": {"about": "Enthalpy at 298 K, partly from measurement. The gases and the solid's free atoms are in each method, in Gaussians, with rev-vdW-DF2's vibrations. The atoms condense by their elements' measured enthalpies of sublimation (CRC Handbook, 2000), and a compound forms from its elements in rev-vdW-DF2. It has no spin–orbit coupling, whose lowering of a heavy atom would put deposition further downhill. No rate or simulation uses it. Against the tabulated enthalpies of 12 reductions of gaseous halides and oxides by H₂, the mean absolute error was 0.46 eV (20% of the mean size) in ωB97M-V, 0.55 (23%) in ωB97M(2) and 0.35 (15%) in CCSD(T). So ωB97M-V missed our pass mark (0.5 eV and 15%). On the 26 reactions by which the slabs' methods were checked, the mean absolute error was 0.72 eV (21% of the mean size) in ωB97M-V, 0.85 (25%) in ωB97M(2) and 0.32 (9.4%) in CCSD(T). On the 3 that burn ligands, the mean absolute error was 1.68 eV (2.7% of the mean size) in ωB97M-V, 1.68 (2.7%) in ωB97M(2) and 0.32 (2.1%) in CCSD(T) (on the 1 that gave a value). No scored case had Rh or Ir.", "enthalpy_at_25_°C_eV": {"CCSD(T)": -3.54, "ωB97M-V": -3.15, "ωB97M(2)": -2.95}}}, "doses": [{"dose": "MoCl4", "sum": "MoCl4(g) → MoCl4*", "steps": [{"step": "MoCl4(g) → MoCl4*", "rev-vdW-DF2": [-5.08, 0.0, 3.7, 3.7, 3.6], "r²SCAN+rVV10": [-5.08, 0.0, 3.7, 3.7, 3.6], "optB88-vdW": [-4.99, 0.0, 3.7, 3.7, 3.6], "RPBE": [-3.08, 0.0, 3.7, 3.7, 3.6]}]}, {"dose": "SiH3N(CH3)2", "sum": "MoCl4* + 10/3 SiH3N(CH3)2(g) → MoSi2(s) + 4/3 SiCl3N(CH3)2(g) + 2 CH3NCH2(g) + 6 H2(g)", "steps": [{"step": "SiH3N(CH3)2(g) → SiH3N(CH3)2*", "times": "10/3", "rev-vdW-DF2": [-1.8, 0.0, 5.0, 4.9, 4.9], "r²SCAN+rVV10": [-1.9, 0.0, 5.0, 4.9, 4.9], "optB88-vdW": [-1.71, 0.0, 5.0, 4.9, 4.9], "RPBE": [-0.54, 0.0, 5.0, 4.3, 3.7]}, {"step": "SiH3N(CH3)2* → SiH2N(CH3)2* + H*", "times": "10/3", "rev-vdW-DF2": [-0.05, 0.21, 9.8, 10.2, 10.4], "r²SCAN+rVV10": [0.03, 0.25, 9.4, 9.8, 10.2], "optB88-vdW": [-0.1, 0.22, 9.7, 10.1, 10.3], "RPBE": [-0.03, 0.26, 9.3, 9.8, 10.1], "bonds_at_the_saddle": "Si–H 1.92 Å", "log10_prefactor": 12.0}, {"step": "SiH2N(CH3)2* → SiHN(CH3)2* + H*", "times": "10/3", "rev-vdW-DF2": [-0.02, 0.35, 11.1, 11.6, 12.0], "r²SCAN+rVV10": [-0.08, 0.33, 11.3, 11.8, 12.2], "optB88-vdW": [0.04, 0.47, 9.9, 10.6, 11.2], "RPBE": [0.02, 0.22, 12.5, 12.8, 13.0], "bonds_at_the_saddle": "Si–H 2.43 Å", "log10_prefactor": 14.7}, {"step": "SiHN(CH3)2* → SiN(CH3)2* + H*", "times": "10/3", "rev-vdW-DF2": [0.06, 0.12, 13.0, 13.1, 13.1], "r²SCAN+rVV10": [0.18, 0.18, 12.0, 12.3, 12.6], "optB88-vdW": [0.07, 0.15, 13.0, 13.1, 13.1], "RPBE": [0.16, 0.16, 12.2, 12.5, 12.8], "bonds_at_the_saddle": "Si–H 2.45 Å", "log10_prefactor": 14.1}, {"step": "SiN(CH3)2* → N(CH3)2* + Si*", "times": "3", "rev-vdW-DF2": [0.02, 0.6, 7.3, 8.4, 9.1], "r²SCAN+rVV10": [0.07, 0.71, 6.1, 7.4, 8.3], "optB88-vdW": [0.01, 0.59, 7.3, 8.4, 9.1], "RPBE": [-0.07, 0.61, 7.2, 8.2, 9.0], "bonds_at_the_saddle": "N–Si 2.75 Å", "log10_prefactor": 13.6}, {"step": "MoCl4* + Si* → MoCl3* + SiCl*", "rev-vdW-DF2": [0.81, 1.18, 0.9, 3.1, 4.7], "r²SCAN+rVV10": [0.67, 1.27, 0.0, 2.4, 4.0], "optB88-vdW": [0.79, 1.15, 1.3, 3.4, 4.9], "RPBE": [0.39, 1.12, 1.6, 3.6, 5.1], "bonds_at_the_saddle": "Mo–Cl 3.58 Å, Cl–Si 2.50 Å", "log10_prefactor": 13.5}, {"step": "MoCl3* → MoCl2* + Cl*", "note": "Its lowest proposed path only rose, with no saddle, so the barrier is a lower bound for that path.", "rev-vdW-DF2": [-0.01, 0.07, 11.7, 11.8, 11.9], "r²SCAN+rVV10": [0.03, 0.05, 11.8, 11.9, 12.0], "optB88-vdW": [-0.03, 0.06, 11.8, 11.9, 11.9], "RPBE": [-0.09, 0.07, 11.7, 11.8, 11.9], "log10_prefactor": 12.4}, {"step": "N(CH3)2* + SiCl* → SiClN(CH3)2*", "rev-vdW-DF2": [-0.37, 0.49, 6.3, 7.2, 7.8], "r²SCAN+rVV10": [-0.49, 0.49, 6.2, 7.1, 7.7], "optB88-vdW": [-0.38, 0.49, 6.2, 7.1, 7.7], "RPBE": [-0.22, 0.68, 4.2, 5.4, 6.3], "bonds_at_the_saddle": "N–Si 2.64 Å", "log10_prefactor": 11.5}, {"step": "N(CH3)2* → CH3NCH2* + H*", "times": "2", "rev-vdW-DF2": [-0.34, 0.93, 3.3, 4.8, 5.9], "r²SCAN+rVV10": [-0.47, 0.98, 2.8, 4.4, 5.5], "optB88-vdW": [-0.27, 0.94, 3.2, 4.8, 5.8], "RPBE": [0.01, 1.0, 2.5, 4.1, 5.3], "bonds_at_the_saddle": "C–H 1.66 Å", "log10_prefactor": 13.0}, {"step": "CH3NCH2* → CH3NCH2(g)", "times": "2", "rev-vdW-DF2": [2.15, 2.15, -4.0, -0.1, 2.6], "r²SCAN+rVV10": [2.36, 2.36, -6.2, -2.0, 1.0], "optB88-vdW": [2.09, 2.09, -3.3, 0.4, 3.0], "RPBE": [1.02, 1.02, 8.0, 9.8, 11.0], "log10_prefactor": 18.8}, {"step": "MoCl2* → MoCl* + Cl*", "rev-vdW-DF2": [0.58, 0.82, 4.2, 5.7, 6.8], "r²SCAN+rVV10": [0.88, 1.15, 0.7, 2.8, 4.3], "optB88-vdW": [0.52, 0.79, 4.5, 5.9, 7.0], "RPBE": [0.34, 0.67, 5.8, 7.0, 7.9], "bonds_at_the_saddle": "Mo–Cl 3.29 Å", "log10_prefactor": 12.9}, {"step": "MoCl* → Mo* + Cl*", "rev-vdW-DF2": [0.68, 0.84, 3.5, 5.0, 6.1], "r²SCAN+rVV10": [0.81, 0.96, 2.2, 4.0, 5.2], "optB88-vdW": [0.68, 0.85, 3.4, 4.9, 6.0], "RPBE": [0.89, 1.07, 1.0, 3.0, 4.4], "bonds_at_the_saddle": "Mo–Cl 3.49 Å", "log10_prefactor": 12.4}, {"step": "SiN(CH3)2* + Cl* → SiClN(CH3)2*", "times": "1/3", "rev-vdW-DF2": [0.07, 0.44, 9.2, 10.0, 10.6], "r²SCAN+rVV10": [-0.07, 0.5, 8.6, 9.5, 10.2], "optB88-vdW": [0.08, 0.45, 9.1, 10.0, 10.6], "RPBE": [-0.09, 0.21, 11.6, 12.0, 12.3], "bonds_at_the_saddle": "Si–Cl 2.58 Å", "log10_prefactor": 13.9}, {"step": "SiClN(CH3)2* + Cl* → SiCl2N(CH3)2*", "times": "4/3", "note": "Its lowest proposed path had no saddle. Any further barrier is the height of a pose on that path over the lowest one.", "rev-vdW-DF2": [0.28, 0.4, 9.6, 10.1, 10.6], "r²SCAN+rVV10": [0.32, 0.59, 7.9, 9.1, 9.9], "optB88-vdW": [0.26, 0.4, 9.8, 10.3, 10.7], "RPBE": [0.29, 0.33, 9.4, 10.0, 10.5], "log10_prefactor": 13.7}, {"step": "SiCl2N(CH3)2* + Cl* → SiCl3N(CH3)2*", "times": "4/3", "note": "Its lowest proposed path had no saddle. Any further barrier is the height of a pose on that path over the lowest one.", "rev-vdW-DF2": [0.7, 0.7, 5.5, 6.9, 7.9], "r²SCAN+rVV10": [0.84, 0.84, 4.1, 5.7, 6.9], "optB88-vdW": [0.72, 0.72, 5.4, 6.8, 7.8], "RPBE": [0.94, 0.94, 3.0, 4.9, 6.2], "log10_prefactor": 13.1}, {"step": "SiCl3N(CH3)2* → SiCl3N(CH3)2(g)", "times": "4/3", "rev-vdW-DF2": [1.71, 1.71, 0.7, 3.7, 5.8], "r²SCAN+rVV10": [1.53, 1.53, 2.6, 5.3, 7.2], "optB88-vdW": [1.74, 1.74, 0.3, 3.4, 5.6], "RPBE": [-0.16, 0.0, 13.0, 13.1, 13.1], "log10_prefactor": 18.8}, {"step": "2 H* → H2*", "times": "6", "rev-vdW-DF2": [-0.14, 0.15, 11.0, 11.3, 11.5], "r²SCAN+rVV10": [-0.21, 0.1, 11.5, 11.7, 11.8], "optB88-vdW": [-0.1, 0.22, 10.3, 10.7, 11.0], "RPBE": [-0.2, 0.11, 11.4, 11.6, 11.8], "bonds_at_the_saddle": "H–H 1.38 Å", "log10_prefactor": 12.6}, {"step": "H2* → H2(g)", "times": "6", "rev-vdW-DF2": [0.61, 0.61, 8.6, 9.6, 10.3], "r²SCAN+rVV10": [0.69, 0.69, 7.7, 8.9, 9.7], "optB88-vdW": [0.55, 0.55, 9.3, 10.1, 10.7], "RPBE": [0.38, 0.38, 11.1, 11.6, 12.0], "log10_prefactor": 15.0}, {"step": "Mo* → Mo(s)", "reaction_energy_eV": {"rev-vdW-DF2": -1.89, "r²SCAN+rVV10": -2.04, "optB88-vdW": -1.8, "RPBE": -1.8}}, {"step": "1/2 Mo(s) + Si* → 1/2 MoSi2(s)", "times": "2", "reaction_energy_eV": {"rev-vdW-DF2": -0.36, "r²SCAN+rVV10": -0.43, "optB88-vdW": -0.25, "RPBE": -0.44}}]}]}, "competing_reactions": {"fastest_steps_of_each_reactant_and_ligand": {"MoCl4*": [{"step": "MoCl4* → MoCl3* + Cl*", "rev-vdW-DF2": [0.39, 0.67, 6.2, 7.4, 8.3], "r²SCAN+rVV10": [0.32, 0.59, 7.0, 8.1, 8.9], "optB88-vdW": [0.33, 0.63, 6.6, 7.8, 8.6], "RPBE": [0.2, 0.57, 7.2, 8.3, 9.0], "bonds_at_the_saddle": "Mo–Cl 3.41 Å", "log10_prefactor": 13.3}, {"step": "MoCl4* + SiH3* → MoCl3* + SiH3Cl*", "rev-vdW-DF2": [0.5, 0.82, 4.7, 6.2, 7.3], "r²SCAN+rVV10": [0.42, 0.82, 4.7, 6.2, 7.3], "optB88-vdW": [0.48, 0.78, 5.1, 6.6, 7.6], "RPBE": [0.38, 0.81, 4.8, 6.3, 7.4], "bonds_at_the_saddle": "Mo–Cl 4.74 Å, Cl–Si 2.97 Å", "log10_prefactor": 13.4}, {"step": "MoCl4* + Si* → MoCl3* + SiCl*", "values": "as above"}, {"step": "MoCl4* → MoCl4(g)", "rev-vdW-DF2": [5.08, 5.08, -34.6, -25.4, -18.9], "r²SCAN+rVV10": [5.08, 5.08, -34.7, -25.4, -19.0], "optB88-vdW": [4.99, 4.99, -33.7, -24.6, -18.3], "RPBE": [3.08, 3.08, -13.3, -7.8, -4.0], "log10_prefactor": 19.3}], "SiH3N(CH3)2*": [{"step": "SiH3N(CH3)2* → SiH2N(CH3)2* + H*", "values": "as above"}, {"step": "SiH3N(CH3)2* → N(CH3)2* + SiH3*", "rev-vdW-DF2": [0.22, 0.74, 4.9, 6.2, 7.2], "r²SCAN+rVV10": [0.37, 0.91, 3.0, 4.7, 5.9], "optB88-vdW": [0.2, 0.73, 5.0, 6.3, 7.2], "RPBE": [0.09, 0.78, 4.4, 5.8, 6.8], "bonds_at_the_saddle": "N–Si 2.58 Å", "log10_prefactor": 12.7}, {"step": "SiH3N(CH3)2* → SiH3N(CH3)2(g)", "rev-vdW-DF2": [1.8, 1.8, -0.5, 2.7, 5.0], "r²SCAN+rVV10": [1.9, 1.9, -1.6, 1.8, 4.2], "optB88-vdW": [1.71, 1.71, 0.4, 3.5, 5.6], "RPBE": [0.54, 0.54, 12.8, 13.1, 13.1], "log10_prefactor": 18.5}]}, "the_precursor_alone": {"about": "One dose and purge of the precursor on the clean face at 400 °C, in rev-vdW-DF2's simulation.", "gases_given_off_less_taken_up_per_nm2": {"MoCl4(g)": -13, "SiCl4(g)": 10, "MoCl3(g)": 0.29}, "left_on_each_nm2": {"MoCl4*": 2.5}, "doubt": "For its gases to leave at 400 °C, the model's crowding has to weaken their binding: MoCl3's by at least 2.2 eV. On a real face they may stay, or react in another way.", "one_of_its_routes": "MoCl4(g) → MoCl4*", "steps": [{"step": "MoCl4(g) → MoCl4*", "values": "as above"}]}, "by_thermodynamics": {"about": "Each reactant's most favourable overall reaction by itself or with the film, whatever its rate, among the calculated solids and this network's gases, by rev-vdW-DF2's free energy at 300 °C.", "MoCl4": {"reaction": "8/7 MoSi2(s) + MoCl4(g) → 3/7 Mo5Si3(s) + SiCl4(g)", "electronic energy, and free energy at 200, 300 and 400 °C with each gas at 1 bar, in eV": {"rev-vdW-DF2": [-2.18, -2.01, -1.98, -1.94], "r²SCAN+rVV10": [-2.03, -1.86, -1.82, -1.79], "optB88-vdW": [-2.17, -2.0, -1.96, -1.93], "RPBE": [-1.78, -1.61, -1.58, -1.54]}, "agreement": "The functionals agree on the sign at 300 °C, where they differ by up to 0.40 eV, or 22% of its mean size."}, "SiH3N(CH3)2": {"reaction": "SiH3N(CH3)2(g) → 1/4 Si3N4(s) + 1/4 SiC(s) + H2(g) + 7/4 CH4(g)", "electronic energy, and free energy at 200, 300 and 400 °C with each gas at 1 bar, in eV": {"rev-vdW-DF2": [-2.97, -3.84, -4.0, -4.16], "r²SCAN+rVV10": [-3.24, -4.11, -4.27, -4.43], "optB88-vdW": [-3.0, -3.87, -4.04, -4.19], "RPBE": [-2.63, -3.5, -3.66, -3.82]}, "agreement": "The functionals agree on the sign at 300 °C, where they differ by up to 0.61 eV, or 15% of its mean size."}}, "decomposition_in_the_gas": {"method": "Single points in Gaussian bases in our DFT code, on PBE0-D3(BJ) structures, for the single steps that a search with the learned potential OrbMol-v2 found likeliest. Saddles have transition-state theory's rates, and bonds that break without one a ceiling, from rejoining at every collision. The rates are for 10 Pa of the vapour in 100 Pa of N2, and are forward ones alone, so less is lost where the products rejoin. Surfaces, chains and routes of several steps aren't counted, and can be far faster. Against 5 measured rates of silanes' and aluminium alkyls' eliminations at high pressure, the rates were off by a mean factor of 18.1 in ωB97M-V, 19.8 in PBE0-D3(BJ) and 86.0 in r²SCAN-D4. As free-energy barriers, in ωB97M-V, 8 differences between them of over 0.2 eV (0.68 on average) were 29% off, and 100% had the right sign. So ωB97M-V missed our pass mark (tenfold, with differences under 50% off and 85% right in sign). No transition metal's rate was checked, nor the slowing at low pressure. These rates aren't in the simulation.", "MoCl4": {"fastest_at_400_°C": "MoCl4 → MoCl3 + Cl", "log10 of a ceiling on the calculated channels' forward rate per second at 200, 300 and 400 °C": {"ωB97M-V": [-19.1, -13.3, -9.4], "PBE0-D3(BJ)": [-20.2, -14.2, -10.2], "r²SCAN-D4": [-22.6, -16.1, -11.7], "ωB97M(2)": [-20.0, -14.1, -10.0], "CCSD(T)": [-18.8, -13.1, -9.2]}}, "SiH3N(CH3)2": {"fastest_at_400_°C": "SiH3N(CH3)2 → SiHN(CH3)2 + H2", "log10 of the calculated channels' forward rate per second at 200, 300 and 400 °C": {"ωB97M-V": [-14.8, -9.8, -6.3], "PBE0-D3(BJ)": [-13.4, -8.7, -5.3], "r²SCAN-D4": [-12.9, -8.3, -4.9], "ωB97M(2)": [-15.8, -10.6, -7.0], "CCSD(T)": [-15.0, -10.0, -6.5]}}}}, "simulated_growth": {"about": "Simulated every 25 °C. Growth is the metal's atoms a nm² in the last cycle, and counts from 0.15. It's unlimited, as in chemical vapour deposition, if it's over 30 or if a dose of the precursor by itself still deposits over a quarter as much after 200 to 1,900 s of it, on the shared steps, which lack any traps or routes that this cycle's add. That deposit may then still be changing, by tenfold or more. What one reactant deposits otherwise is named at about that share, and etching is a net loss of the metal. Such rates assume an endless supply of gas. Self-limited growth needn't be saturated, since the cycle may clear the residues that stop a reactant by itself. A window is where growth is self-limited, the metal's share of the deposit is within 9 at.% of the film's, the precursor doesn't go on depositing with its residues, and no foreign solid is named. One is named only if it's favoured at the end of every dose (in unlimited growth, of the precursor's), among the elements and the incomplete set of compounds, nearly all binary, that were calculated. The face also has to hold over one atom a nm² of each of its foreign elements, even if only in whole ligands, so a solid may be favoured within a window too. Of several, the one that gains most for each of its atoms is named, though another may be more stable. Where the cycles swing, and no solid passes that test in all of them, one that passes it in over half of them is named. All four functionals put every checked deposition from a halide, a carbonyl or RuO4 too far uphill, by about half of its enthalpy's mean size, so a lack of growth, or etching, may be false even where they agree.", "doubt": "MoCl3 leaves as fast as its vapour pressure in the model allows at 350 to 375 °C in rev-vdW-DF2; 350 to 450 °C in r²SCAN+rVV10; 375 °C in optB88-vdW. That rate is an upper bound, and the pressure can be several powers of ten off, so any etching, onset or end of growth there is unsure. In rev-vdW-DF2 at 300 to 400 °C a dose converts or removes nearly all of the main solid in the one layer within reach, so with a deeper reach it might go on. Whether rev-vdW-DF2 has a window rests on which adsorbates are assumed to crowd each other.", "rev-vdW-DF2": {"outcomes": {"50 to 100 °C": "no growth of MoSi2", "125 °C": "no growth of MoSi2, with solid C favoured", "200 to 275 °C": "self-limited growth, with solid C favoured", "300 to 650 °C": "self-limited growth, with solid C favoured; a dose converts or removes nearly all of the main solid within reach, so the amounts may depend on that assumed depth"}, "°C": [100, 150, 200, 250, 300, 350, 400], "Mo in a cycle": [0, 0.67, 0.47, 4.5, 14, 20, 23], "Si in a cycle": [0, 1.3, 0.95, 9.0, 29, 39, 47], "Mo from the precursor alone": [0, 0.027, 0.0078, 0.02, 0, 0, 0], "where_the_layer_swings_from_cycle_to_cycle_so_that_the_last_ones'_mean_is_given": "175 °C", "at_125_°C_where_the_cycles_give_no_growth": {"left_on_each_nm2": {"MoCl4*": 3.0, "SiClN(CH3)2*": 2.9, "Si*": 0.39}, "most_limiting_step": "MoCl4* + Si* → MoCl3* + SiCl*, in the dose and purge of SiH3N(CH3)2. Its barrier on the bare face is 1.18 eV. Made ten times faster both ways, it raises the growth a few cycles later from 0.039 to 0.093, the most of 17 tried that pile up no residue. Over the last 20 of 200 more cycles the mean growth is 0.093 with that haste, and 0.039 without."}}, "r²SCAN+rVV10": {"outcomes": {"50 to 125 °C": "no growth of MoSi2", "150 °C": "no growth of MoSi2, with solid SiC favoured", "175 °C": "no growth of MoSi2, with solid C favoured", "200 to 225 °C": "no growth of MoSi2", "275 to 325 °C": "self-limited growth, with solid C favoured", "350 to 650 °C": "self-limited growth, with solid C favoured; a dose converts or removes nearly all of the main solid within reach, so the amounts may depend on that assumed depth"}, "°C": [100, 150, 200, 250, 300, 350, 400], "Mo in a cycle": [0, 0, 0.031, 0.22, 0.77, 14, 17], "Si in a cycle": [0, 0, 0.062, 0.44, 1.6, 29, 34], "Mo from the precursor alone": [0, 0, 0, 0, 0.0059, 0, 0], "still_changing_in_the_last_cycle": "200 and 325 °C", "at_225_°C_where_the_cycles_give_no_growth": {"left_on_each_nm2": {"Si*": 14, "MoCl4*": 2.6, "MoCl2*": 0.072, "SiCl*": 0.051}, "most_limiting_step": "MoCl2* → MoCl* + Cl*, in the dose and purge of MoCl4. Its barrier on the bare face is 1.15 eV. Made ten times faster both ways, it raises the growth a few cycles later from 0.02 to 0.31, the most of 14 tried that pile up no residue. Over the last 20 of 200 more cycles the mean growth is 0.37 with that haste, and 0.02 without."}}, "optB88-vdW": {"outcomes": {"50 to 100 °C": "no growth of MoSi2", "125 °C": "no growth of MoSi2, with solid C favoured", "200 to 250 °C": "self-limited growth, with solid C favoured", "275 to 650 °C": "self-limited growth, with solid C favoured; a dose converts or removes nearly all of the main solid within reach, so the amounts may depend on that assumed depth"}, "°C": [100, 150, 200, 250, 300, 350, 400], "Mo in a cycle": [0, 0.62, 0.27, 5.0, 17, 23, 23], "Si in a cycle": [0.0054, 1.2, 0.54, 10, 35, 47, 47], "Mo from the precursor alone": [0.0064, 0.015, 0.01, 0, 0, 0, 0], "still_changing_in_the_last_cycle": "200 °C", "at_125_°C_where_the_cycles_give_no_growth": {"left_on_each_nm2": {"MoCl4*": 3.0, "SiClN(CH3)2*": 2.9, "Si*": 0.06}, "most_limiting_step": "MoCl4* → MoCl3* + Cl*, in the dose and purge of SiH3N(CH3)2. Its barrier on the bare face is 0.63 eV. Made ten times faster both ways, it raises the growth a few cycles later from 0.041 to 0.22, the most of 18 tried that pile up no residue. Over the last 20 of 200 more cycles the mean growth is 0.22 with that haste, and 0.041 without."}}, "RPBE": {"outcomes": {"50 °C": "no growth of MoSi2", "75 to 125 °C": "no growth of MoSi2, with solid C favoured", "225 to 250 °C": "self-limited growth, with solid C favoured", "275 to 500 °C": "self-limited growth, with solid C favoured; a dose converts or removes nearly all of the main solid within reach, so the amounts may depend on that assumed depth", "525 to 650 °C": "etching, with solid C favoured; a dose converts or removes nearly all of the main solid within reach, so the amounts may depend on that assumed depth"}, "°C": [100, 150, 200, 250, 300, 350, 400], "Mo in a cycle": [0.0053, 0.15, 1.7, 5.2, 8.1, 8.7, 8.8], "Si in a cycle": [0.011, 0.31, 3.5, 10, 16, 17, 18], "Mo from the precursor alone": [0, 0, 0, 0, 0, -0.033, "etches all within reach"], "still_changing_in_the_last_cycle": "500 °C", "at_125_°C_where_the_cycles_give_no_growth": {"left_on_each_nm2": {"Si*": 8.3, "MoCl2*": 1.6, "MoCl4*": 1.2, "SiClN(CH3)2*": 0.89}, "most_limiting_step": "MoCl* → Mo* + Cl*, in the dose and purge of MoCl4. Its barrier on the bare face is 1.07 eV. Made ten times faster both ways, it raises the growth a few cycles later from 0.031 to 0.18, the most of 15 tried that pile up no residue. Over the last 20 of 200 more cycles the mean growth is 0.18 with that haste, and 0.031 without. It makes a bare adatom, which real growth may not need."}}, "rev-vdW-DF2, if every adsorbate crowds every other": {"50 to 325 °C": "no growth of MoSi2", "350 to 400 °C": "self-limited growth, with solid C favoured", "425 to 650 °C": "self-limited growth, with solid C favoured; a dose converts or removes nearly all of the main solid within reach, so the amounts may depend on that assumed depth"}, "rev-vdW-DF2, if a metal atom can join or leave the film with one halogen, as at a kink": {"50 to 100 °C": "no growth of MoSi2", "125 °C": "no growth of MoSi2, with solid C favoured", "200 °C": "no growth of MoSi2, with solid C favoured", "225 to 275 °C": "self-limited growth, with solid C favoured", "300 to 650 °C": "self-limited growth, with solid C favoured; a dose converts or removes nearly all of the main solid within reach, so the amounts may depend on that assumed depth"}}, "one_simulated_cycle": {"about": "The mean of the last 26 of the 100 cycles, which swing, of rev-vdW-DF2's simulation at 175 °C, on each nm². Only the largest amounts are given.", "doses": [{"dose": "MoCl4", "gases_given_off_less_taken_up": {"MoCl4(g)": -0.4, "SiCl2(g)": 0.018, "SiCl4(g)": 0.0067}, "left_after_its_purge": {"Si*": 13, "MoCl4*": 2.8, "SiCl*": 0.59}, "change_in_solids": {"MoSi2(s)": 0.12}}, {"dose": "SiH3N(CH3)2", "gases_given_off_less_taken_up": {"H2(g)": 2.4, "SiH3N(CH3)2(g)": -1.3, "CH3NCH2(g)": 0.88, "SiCl3N(CH3)2(g)": 0.46, "SiHCl3(g)": 0.042, "SiCl2(g)": 0.011}, "left_after_its_purge": {"Si*": 13, "MoCl4*": 2.5, "SiCl*": 0.18}, "change_in_solids": {"MoSi2(s)": 0.28}}]}, "simulated_window_up_to_400_°C": {"rev-vdW-DF2": "150 to 175 °C", "r²SCAN+rVV10": "250 °C", "optB88-vdW": "150 to 175 °C", "RPBE": "150 to 200 °C", "agreement": "All have one, but no temperature is in all of them.", "rev-vdW-DF2, if every adsorbate crowds every other": "none", "rev-vdW-DF2, if a metal atom can join or leave the film with one halogen, as at a kink": "150 to 175 °C", "self-limited growth, without the window's other conditions": {"rev-vdW-DF2": "150 to 400 °C", "r²SCAN+rVV10": "250 to 400 °C", "optB88-vdW": "150 to 400 °C", "RPBE": "150 to 400 °C"}}}